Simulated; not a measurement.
{"property": "hyperfine couplings of a paramagnetic defect, as ESR and ENDOR would see them", "host": "cubic BN", "formula": "BN", "defect": "Cr on a site of B", "symbol": "Cr_B", "charge": 0, "spin_S": "3/2", "method": "Every coupling is calculated by DFT, and not measured, in the plane-wave PAW program VASP 6.6.1 (a patched build), with the tensors as in Szász, Hornos, Marsman and Gali (Phys. Rev. B 88, 075202). Each is under its method's name: the screened hybrid HSE06; DD-PBE0, an unscreened hybrid with a share of 1/ε∞ = 0.224 of exact exchange (with ε∞ from r²SCAN in our DFT code); the meta-GGA r²SCAN; or the GGA PBEsol. With less exact exchange a trapped carrier tends to spread further. The cell has 216 sites, on r²SCAN's lattice from our DFT code, with the Γ point alone, a cutoff of 400 eV and the PAW files B, Cr_pv and N. The starting structure and the spin came from an earlier search over sites, shapes and spins, in r²SCAN and HSE06 in our DFT code. HSE06 relaxed it at that spin, aiming at forces under 0.05 eV/Å. Each method was then made self-consistent at that one structure and spin, from HSE06's orbitals. The contact term includes VASP's perturbative term for the core's polarisation at B, Cr and N, which VASP finds with a GGA's potential in every method. No zero-field splitting is given, since this method can't give one for spins on heavier atoms or on separate anions. The calculation is scalar-relativistic, with no spin–orbit coupling, and so has no g shift and no orbital term. It has no vibrations either. Nuclear spins, moments and abundances are from EasySpin's table, after Stone (IAEA INDC(NDS)-0658 and 0650).", "lab_check": "For transition-metal guests' own nuclei, the method missed its check against 28 measured couplings: HSE06's median error in a coupling's size was 39%, with 8 within 30%. DD-PBE0's was 39%, r²SCAN's 51% and PBEsol's 48%. Even the 16 d³ and d⁵ ions of V to Fe, which have little orbital moment, were all too small in size in HSE06, by 30 to 57%. The 5 d⁷ and d⁸ ions of Co, Ni and Cu, whose orbital term is left out, were all too large, by 15 to 216%. For nuclei other than transition-metal guests' own, the method passed its check against 73 measured couplings of 45 centres: HSE06's median error in a coupling's size was 7%, with 65 within 30%. DD-PBE0's was 7%, r²SCAN's 10% and PBEsol's 19%. HSE06's median error in 16 measured quadrupole couplings' sizes was 8%, and 58 of 71 centres had the point group of their source's model. Signs weren't checked, and many of the measured values were read from abstracts or from others' tables. Another 8 measured centres have no finished calculation.", "known_error": "In tests in HSE06 on a few centres, the largest coupling of the atom with the most spin changed by up to 7% in a cell twice as large (5 centres, in SiC, AlN, Si₃N₄ and HfO₂), by up to 3% with a higher cutoff and finer grids (9 centres), and by under 1% when relaxed further (10). In the first two of those tests, weaker couplings changed by up to 11% and 6%. All of those were at the Γ point. For five more centres in smaller cells of InGaZnO₄, In₂O₃ and ZnO, three of them at a mean-value point, the higher cutoff and finer grids changed none by over 4%. In narrower gaps the spin reaches further, and the errors are larger: for Se⁺ in Si, in PBEsol, 512 sites on a mesh changed the nearest Si's coupling by about 20%, and a weaker one by over a factor of two. Each PAW file was tested on a few small radicals or free ions, against all-electron X2C in PySCF in the same functional, with the coupling's operator by our own code. Each isotope below has VASP's error in a for the worst test with s-like spin, and for the worst with pure p or d spin, whose a comes from polarisation alone, where there was such a test. Those errors are percentages of the all-electron HSE06 value, and a positive one lies on the side away from zero. With p or d spin, much of r²SCAN's and PBEsol's difference from HSE06 in a is this error in the core's treatment, so b and the atoms' spins compare the functionals more fairly. The field gradients weren't tested in that way. Quadrupole couplings of B, Zn, Ga, Ge and In may be somewhat off. Searching 47 defects again, with three times the random moves, found a state that was over 0.1 eV lower at 5 of their 154 stable charges (3%), all in oxides.", "definitions": "Couplings are for H = S·A·I, with the state's whole spin S, and include the sign of the isotope's magnetic moment. The isotropic part a is the contact term. The axial part b is half of the dipolar principal value of largest size, so an axial tensor has a + 2b along its axis and a − b across it. At g = 2, 28.0 MHz splits a line by 1 mT. Vzz is the electric field gradient's principal value of largest size, and η is |Vxx − Vyy|/|Vzz|. In the methods other than HSE06, b and Vzz are from the principal values whose axes lie nearest to HSE06's. An atom's spin is the net spin, in electrons, of all the space that is nearer to it than to any other atom, so a vacancy's is shared among its neighbours. The parts by angular momentum are those within its PAW sphere, which misses much of a diffuse orbital and can take in some of a neighbour's. Places are in Å from the defect's middle. They and the axes are in the Cartesian frame of the primitive cell below. A small v is a vacancy.", "notes": ["Another state, with S = 1/2, was relaxed too, and in HSE06 lies 0.23 eV above this one.", "For Cr in r²SCAN we replaced the core term by that atom's d spin times the ratio of the two in the other methods. ", "Spin lies in the d shell of Cr. Except in high-spin d⁵ and octahedral d³, the missing orbital term can change its couplings by up to a factor of three, or even their sign."], "structure_in_HSE06": {"in_words": "One Cr lies on a 4-fold site of B, with 4 N at 1.81 to 1.82 Å.", "atoms_as_element_x_y_z_spin": ["Cr 0.00 0.00 0.00 2.66", "N -0.94 1.09 -1.09 0.05", "N -0.95 -1.09 1.09 0.05", "N 1.11 -1.01 -1.02 0.00", "N 1.11 1.02 1.01 0.00"]}, "spin_on_all_atoms_by_element": {"HSE06": {"B": 0.18, "Cr": 2.65, "N": 0.16}, "DD-PBE0": {"B": 0.18, "Cr": 2.64, "N": 0.17}, "r²SCAN": {"B": 0.21, "Cr": 2.57, "N": 0.22}, "PBEsol": {"B": 0.26, "Cr": 2.48, "N": 0.26}}, "isotopes": {"⁵³Cr": {"I": "3/2", "γ/2π_MHz/T": -2.411, "Q_barn": -0.15, "natural_abundance_percent": 9.501, "tests_on_radicals": {"with pure d spin": {"all_electron_a_in_HSE06_MHz": 62.9, "VASP's_error_percent": {"HSE06": 1, "r²SCAN": 27, "PBEsol": 7}}}}, "¹¹B": {"I": "3/2", "γ/2π_MHz/T": 13.663, "Q_barn": 0.04059, "natural_abundance_percent": 80.1, "tests_on_radicals": {"with s-like spin": {"all_electron_a_in_HSE06_MHz": 375, "VASP's_error_percent": {"HSE06": 1, "r²SCAN": 2, "PBEsol": 4}}, "with pure p spin": {"all_electron_a_in_HSE06_MHz": -22.0, "VASP's_error_percent": {"HSE06": 99, "r²SCAN": -81, "PBEsol": 5}}, "VASP's_error_in_b_in_HSE06_percent": 2}}, "¹⁴N": {"I": "1", "γ/2π_MHz/T": 3.078, "Q_barn": 0.02044, "natural_abundance_percent": 99.632, "tests_on_radicals": {"with s-like spin": {"all_electron_a_in_HSE06_MHz": 127, "VASP's_error_percent": {"HSE06": 2, "r²SCAN": 13, "PBEsol": 5}}, "with pure p spin": {"all_electron_a_in_HSE06_MHz": 26.2, "VASP's_error_percent": {"HSE06": 6, "r²SCAN": 67, "PBEsol": 22}}, "VASP's_error_in_b_in_HSE06_percent": 3}}}, "about_the_shells": "No symmetry was imposed on the runs. The approximate point group has those of the crystal's operations that keep the nearby atoms within 0.07 Å (0.2 Å in a flexible network, if its bonds match), and the main spins and their couplings within 15%, in HSE06 or on a mesh if one was run. Spins and tensors are averaged over it, since the supercell and its k-point often have less symmetry than the defect. Where they split like nuclei by more than that, the group found is too low. A shell is the nuclei of one element that lie about as far from the defect's middle and whose principal values match within about 5% of the largest, by symmetry or by chance. Its values are their mean, and its place, neighbours and axis are those of one of them. Only the defect's own atoms, those with the most spin and the most strongly coupled are given, and none that lies nearly as close to the defect's image in the next cell. The values are for one frozen structure, whose spin can be gathered on fewer atoms than ESR finds. A real centre that hops or tunnels between like distortions shows their average, and one on another of the host's sites may differ.", "approximate_point_group": "C2v", "shells": [{"nucleus": "⁵³Cr", "count": 1, "role": "the defect's own and the one with the most spin in HSE06", "place_Å": "0.00 0.00 0.00", "neighbours": "4 N at 1.81 to 1.82 Å", "spin_on_each_atom": {"HSE06": 2.655, "DD-PBE0": 2.641, "r²SCAN": 2.574, "PBEsol": 2.479}, "spin_in_its_sphere_in_HSE06": {"s": 0.023, "p": 0.061, "d": 2.595}, "isotropic_a_MHz": {"HSE06": 16.2, "DD-PBE0": 16.3, "r²SCAN": 11.9, "PBEsol": 15.1}, "core's_part_of_a_in_HSE06_MHz": 47.0, "axial_b_MHz": {"HSE06": 5.28, "DD-PBE0": 5.24, "r²SCAN": 4.68, "PBEsol": 4.55}, "principal_values_in_HSE06_MHz": [26.7, 14.7, 7.07], "axis_of_b_in_HSE06": "0.00 0.71 0.71", "quadrupole_coupling_eQVzz/h_MHz": {"HSE06": 47.5, "DD-PBE0": 47.5, "r²SCAN": 46.3, "PBEsol": 46.2}, "η_in_HSE06": 0.69}, {"nucleus": "¹¹B", "count": 4, "place_Å": "1.92 -1.83 -0.01", "from_the_nearest_atom_with_the_most_spin_Å": 2.66, "neighbours": "4 N at 1.53 to 1.58 Å", "spin_on_each_atom": {"HSE06": 0.017, "DD-PBE0": 0.018, "r²SCAN": 0.019, "PBEsol": 0.022}, "spin_in_its_sphere_in_HSE06": {"s": 0.004, "p": 0.008}, "isotropic_a_MHz": {"HSE06": 6.26, "DD-PBE0": 6.3, "r²SCAN": 6.97, "PBEsol": 6.54}, "core's_part_of_a_in_HSE06_MHz": -0.29, "axial_b_MHz": {"HSE06": 1.3, "DD-PBE0": 1.3, "r²SCAN": 1.25, "PBEsol": 1.23}, "principal_values_in_HSE06_MHz": [8.87, 5.12, 4.81], "axis_of_b_in_HSE06": "0.73 -0.68 0.12", "quadrupole_coupling_eQVzz/h_MHz": {"HSE06": -0.22, "DD-PBE0": -0.22, "r²SCAN": -0.23, "PBEsol": -0.21}, "η_in_HSE06": 0.92}, {"nucleus": "¹¹B", "count": 2, "place_Å": "0.11 -1.84 -1.84", "from_the_nearest_atom_with_the_most_spin_Å": 2.6, "neighbours": "4 N at 1.53 to 1.58 Å", "spin_on_each_atom": {"HSE06": 0.012, "DD-PBE0": 0.012, "r²SCAN": 0.014, "PBEsol": 0.015}, "spin_in_its_sphere_in_HSE06": {"s": 0.003, "p": 0.007}, "isotropic_a_MHz": {"HSE06": 5.28, "DD-PBE0": 5.31, "r²SCAN": 6.13, "PBEsol": 5.64}, "core's_part_of_a_in_HSE06_MHz": -0.3, "axial_b_MHz": {"HSE06": 1.34, "DD-PBE0": 1.34, "r²SCAN": 1.3, "PBEsol": 1.26}, "principal_values_in_HSE06_MHz": [7.97, 3.94, 3.92], "axis_of_b_in_HSE06": "0.07 0.71 0.71", "quadrupole_coupling_eQVzz/h_MHz": {"HSE06": 0.27, "DD-PBE0": 0.27, "r²SCAN": 0.27, "PBEsol": 0.23}, "η_in_HSE06": 0.46}, {"nucleus": "¹¹B", "count": 4, "place_Å": "-1.75 0.04 -1.86", "from_the_nearest_atom_with_the_most_spin_Å": 2.55, "neighbours": "4 N at 1.53 to 1.59 Å", "spin_on_each_atom": {"HSE06": 0.01, "DD-PBE0": 0.01, "r²SCAN": 0.011, "PBEsol": 0.013}, "spin_in_its_sphere_in_HSE06": {"s": 0.002, "p": 0.005}, "isotropic_a_MHz": {"HSE06": 3.96, "DD-PBE0": 4.01, "r²SCAN": 4.61, "PBEsol": 4.41}, "core's_part_of_a_in_HSE06_MHz": -0.23, "axial_b_MHz": {"HSE06": 1.49, "DD-PBE0": 1.48, "r²SCAN": 1.47, "PBEsol": 1.42}, "principal_values_in_HSE06_MHz": [6.94, 2.56, 2.38], "axis_of_b_in_HSE06": "0.69 0.09 0.72", "quadrupole_coupling_eQVzz/h_MHz": {"HSE06": 0.36, "DD-PBE0": 0.36, "r²SCAN": 0.36, "PBEsol": 0.32}, "η_in_HSE06": 0.57}, {"nucleus": "¹⁴N", "count": 2, "place_Å": "1.11 -1.01 -1.02", "from_the_nearest_atom_with_the_most_spin_Å": 1.82, "neighbours": "3 B at 1.53 Å and 1 Cr at 1.82 Å", "spin_on_each_atom": {"HSE06": 0.004, "DD-PBE0": 0.006, "r²SCAN": 0.014, "PBEsol": 0.02}, "spin_in_its_sphere_in_HSE06": {"s": -0.004, "p": -0.029}, "isotropic_a_MHz": {"HSE06": -3.78, "DD-PBE0": -3.67, "r²SCAN": -2.78, "PBEsol": -3.14}, "core's_part_of_a_in_HSE06_MHz": 0.67, "axial_b_MHz": {"HSE06": -0.71, "DD-PBE0": -0.69, "r²SCAN": -0.59, "PBEsol": -0.63}, "principal_values_in_HSE06_MHz": [-5.2, -3.32, -2.81], "axis_of_b_in_HSE06": "-0.48 0.62 0.62", "quadrupole_coupling_eQVzz/h_MHz": {"HSE06": -1.12, "DD-PBE0": -1.11, "r²SCAN": -1.04, "PBEsol": -0.82}, "η_in_HSE06": 0.23}, {"nucleus": "¹¹B", "count": 2, "place_Å": "0.08 1.87 -1.87", "from_the_nearest_atom_with_the_most_spin_Å": 2.64, "neighbours": "4 N at 1.49 to 1.58 Å", "spin_on_each_atom": {"HSE06": 0.016, "DD-PBE0": 0.016, "r²SCAN": 0.017, "PBEsol": 0.021}, "spin_in_its_sphere_in_HSE06": {"s": 0.001, "p": 0.002}, "isotropic_a_MHz": {"HSE06": 2.41, "DD-PBE0": 2.47, "r²SCAN": 2.59, "PBEsol": 3.29}, "core's_part_of_a_in_HSE06_MHz": -0.01, "axial_b_MHz": {"HSE06": 1.23, "DD-PBE0": 1.23, "r²SCAN": 1.2, "PBEsol": 1.23}, "principal_values_in_HSE06_MHz": [4.87, 1.42, 0.93], "axis_of_b_in_HSE06": "-0.11 -0.70 0.70", "quadrupole_coupling_eQVzz/h_MHz": {"HSE06": 0.34, "DD-PBE0": 0.34, "r²SCAN": 0.35, "PBEsol": 0.32}, "η_in_HSE06": 0.86}, {"nucleus": "¹⁴N", "count": 2, "place_Å": "-0.95 -1.09 1.09", "from_the_nearest_atom_with_the_most_spin_Å": 1.81, "neighbours": "3 B at 1.49 to 1.53 Å and 1 Cr at 1.81 Å", "spin_on_each_atom": {"HSE06": 0.052, "DD-PBE0": 0.053, "r²SCAN": 0.062, "PBEsol": 0.068}, "spin_in_its_sphere_in_HSE06": {"s": -0.002, "p": 0.011}, "isotropic_a_MHz": {"HSE06": -1.4, "DD-PBE0": -1.41, "r²SCAN": -0.73, "PBEsol": -1.81}, "core's_part_of_a_in_HSE06_MHz": -0.43, "axial_b_MHz": {"HSE06": 1.1, "DD-PBE0": 1.11, "r²SCAN": 1.23, "PBEsol": 1.13}, "principal_values_in_HSE06_MHz": [-2.92, -2.09, 0.81], "axis_of_b_in_HSE06": "-0.14 -0.70 0.70", "quadrupole_coupling_eQVzz/h_MHz": {"HSE06": -2.53, "DD-PBE0": -2.52, "r²SCAN": -2.47, "PBEsol": -2.18}, "η_in_HSE06": 0.11}, {"nucleus": "¹⁴N", "count": 2, "place_Å": "-0.81 2.76 -2.76", "from_the_nearest_atom_with_the_most_spin_Å": 3.99, "neighbours": "4 B at 1.53 to 1.57 Å", "spin_on_each_atom": {"HSE06": 0.01, "DD-PBE0": 0.01, "r²SCAN": 0.011, "PBEsol": 0.012}, "spin_in_its_sphere_in_HSE06": {"s": 0.002, "p": 0.006}, "isotropic_a_MHz": {"HSE06": 1.96, "DD-PBE0": 2.0, "r²SCAN": 2.44, "PBEsol": 2.81}, "core's_part_of_a_in_HSE06_MHz": -0.14, "axial_b_MHz": {"HSE06": 0.25, "DD-PBE0": 0.26, "r²SCAN": 0.28, "PBEsol": 0.28}, "principal_values_in_HSE06_MHz": [2.46, 1.72, 1.69], "axis_of_b_in_HSE06": "0.29 -0.68 0.68", "quadrupole_coupling_eQVzz/h_MHz": {"HSE06": -0.58, "DD-PBE0": -0.58, "r²SCAN": -0.57, "PBEsol": -0.54}, "η_in_HSE06": 0.06}], "agreement_between_methods": {"about": "Each is against HSE06. The overlap is 1 − Σ|s − s′|/Σ(|s| + |s′|) over all atoms, and is 1 where their spins are the same. The counts and the mean are over the shells above that have a principal value of 5 MHz or more in HSE06, and the mean is of the changes' sizes, in the principal value whose axis lies nearest to that of HSE06's largest. DD-PBE0 has nearly HSE06's share of exact exchange in this host, so their agreement is little test.", "DD-PBE0": {"overlap_of_the_atoms'_spins": 1.0, "shells_with_the_same_sign_of_a": "5 of 5", "same_strongest_shell": true, "mean_change_in_the_largest_principal_value_percent": 1}, "r²SCAN": {"overlap_of_the_atoms'_spins": 0.97, "shells_with_the_same_sign_of_a": "5 of 5", "same_strongest_shell": true, "mean_change_in_the_largest_principal_value_percent": 14}, "PBEsol": {"overlap_of_the_atoms'_spins": 0.94, "shells_with_the_same_sign_of_a": "5 of 5", "same_strongest_shell": true, "mean_change_in_the_largest_principal_value_percent": 7}}, "host_crystal": {"space_group": "F-43m", "primitive_cell_Å": ["1.8049 -1.8049 0.0000", "-1.8049 0.0000 -1.8049", "1.8049 1.8049 0.0000"], "supercell_matrix": [[-3, 0, 3], [-3, 0, -3], [-3, -6, -3]], "nearest_image_Å": 10.8}, "run_times": ["a rough start in PBEsol or PBEsol+U, an HSE06 relaxation, and the couplings in HSE06 and then in the three other methods, in VASP (216 atoms): 2,469 s on 16 vCPUs (AMD EPYC).", "a rough start in PBEsol or PBEsol+U and an HSE06 relaxation of the other state, in VASP (216 atoms): 2,645 s on 16 vCPUs (AMD EPYC)."]}